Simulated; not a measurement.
{"fragment": "CHCHN", "formula": "C2H2N", "face": "NiAl(100)", "about": "Part of a network of reactions for the thermal atomic layer deposition of NiAl on itself. The slab was cut from the crystal at rev-vdW-DF2's lattice (a = 2.881 Å), and is 8.6 Å thick, with its lowest 57% of atoms held and Al outermost. In rev-vdW-DF2 its surface energy is 26% above that of the lowest face that was tried, (110), at chemical potentials midway between those of the film's equilibria with its two neighbouring solids. In rev-vdW-DF2's tests of this slab with Cl, CO and an adatom, a finer k-mesh than the energies' moved an energy of adsorption by up to 0.02 eV (1.4%), a wider cell (where the site was the same) by 0.007 eV (0.4%), and more held layers by 0.03 eV (1.9%), where the percentages are of those energies' mean size.", "method": "Plane-wave PAW DFT. rev-vdW-DF2 made the structures and vibrations, from starts that learned potentials proposed, and r²SCAN+rVV10, optB88-vdW and RPBE are single points on those structures. optB88-vdW is close kin to rev-vdW-DF2, so their agreement shows little, and RPBE has no dispersion, so it binds large fragments too weakly. A star marks what is adsorbed. Each fragment is alone in its cell on a clean face, where a film that grows is crowded and rough. Energies are electronic, with no zero-point energy unless they say so. The slab is Al48Ni36, with its lowest 48 atoms held, in a cell of 1.00 nm² by 25 Å, with a dipole correction. Its k-mesh is 2×2 shifted for structures and 3×3 shifted for energies, which are extrapolated from a Gaussian smearing of 0.2 eV. Each energy had a search for lower electronic states. rev-vdW-DF2's also tested for a magnet, and the other methods have spin only where it found one. Free molecules and solids were relaxed in rev-vdW-DF2 too, in cells and meshes of their own, and each method has one cutoff for them and the slab. Atoms count as bonded within 1.22 times the sum of their covalent radii plus 0.1 Å, and hollows of different stacking aren't told apart. Wavenumbers are with the slab held still, so by the reduced mass the stretch of a bond to one of its atoms is too low, by up to about half where that atom is much the lighter.", "search": "The learned potential PET-MAD relaxed 112 starts, which were made by docking it at random sites. It then tried 64 changes to the lowest. Another learned potential relaxed 144 more starts. DFT relaxed 2 of the proposed structures.", "known_errors": ["Against 9 binding energies of H, O and small molecules on Ru, Rh and Ir, derived from measurements, the mean absolute error was 0.33 eV (29% of the mean size) in rev-vdW-DF2, 0.49 (43%) in r²SCAN+rVV10, 0.33 (29%) in optB88-vdW and 0.29 (25%) in RPBE. In rev-vdW-DF2, all of them were too strong. RPBE's error is mostly that of NH₃ and two alkanes, which it binds too weakly or not at all. In rev-vdW-DF2, 7 differences between them of over 0.2 eV (0.61 on average) were 25% off, and 100% had the right sign. So rev-vdW-DF2 missed our pass mark (0.2 eV and 25%, with differences under 50% off and 85% right in sign). Trends between faces are barely tested. No measured case had a halogen, a precursor or a large ligand, or was on Mo or a compound.", "A random 75 early fragments were searched again, about three times as hard and from another seed. In rev-vdW-DF2 that found a state over 0.1 eV lower (3% of a mean formation energy) in 6 of them, by at most 0.8 eV. The larger ones among them had had about 50 to 65 starts on PET-MAD, where later ones have 112."], "first_starts_that_became_something_else_on_PET-MAD": {"CHCN* + H*": 14, "cyclo[CHCHN]*": 3}, "formation_energy_eV": {"reaction": "2 CH4(g) + NH3(g) → CHCHN* + 4.5 H2(g)", "rev-vdW-DF2": 0.96, "r²SCAN+rVV10": 1.2, "optB88-vdW": 0.78, "RPBE": 1.9, "range": "1.12 eV, 93% of their mean size (0.42 eV without RPBE)", "signs": "agree"}, "in_rev-vdW-DF2": {"bonded": "C to 2 Al; N to 2 Al", "bonds_to_the_slab_Å": {"C1–Al(s)": [2.02, 2.18], "N5–Al(s)": [1.91, 1.92]}, "own_bonds_Å": {"C1–H2": 1.1, "C1–C3": 1.41, "C3–H4": 1.11, "C3–N5": 1.35}, "bader_charge_e": -2.37, "bader_charges_e": {"C1": -1.09, "H2": 0.02, "C3": 0.44, "H4": 0.03, "N5": -1.76}, "work_function_eV": {"clean": 4.22, "with_it": 4.1}, "largest_move_of_a_slab_atom_Å": 0.21, "wavenumbers_cm-1": "192 239 328 386 432 468 675 802 902 1019 1234 1262 1383 2899 2993", "poses_and_their_eV_above_it_on_the_structures_mesh": [["C to 2 Al; N to 2 Al", 0.0], ["C to 2 Al; C to 1 Al; N to 2 Al", 0.95]], "structure_Å": "C1 0.00 0.00 1.64; H2 0.78 -0.28 2.36; C3 -0.81 1.09 2.02; H4 -0.46 1.73 2.85; N5 -1.92 1.51 1.37; Al(s) 0.99 1.07 0.02; Al(s) -0.51 -1.18 0.08; Al(s) -1.49 2.80 0.03; Al(s) -2.88 0.51 0.05"}, "run_times": ["a search for a fragment's poses with the learned potential PET-MAD (89 atoms): 398 s on 16 vCPUs (Intel Xeon).", "relaxations with a learned potential, and not DFT (89 atoms): 27 s on one shared H100.", "rev-vdW-DF2 relaxation of a slab, 3 runs (84 to 89 atoms): 53 to 122 s each on 16 vCPUs (Intel Xeon).", "rev-vdW-DF2 single point on a slab, with a search for lower electronic states, 3 runs (84 to 89 atoms): 25 to 516 s each on 16 vCPUs (AMD EPYC, Intel Xeon).", "r²SCAN+rVV10 single point on a slab, with a search for lower electronic states, 2 runs (84 to 89 atoms): 154 to 214 s each on 16 vCPUs (Intel Xeon).", "optB88-vdW single point on a slab, with a search for lower electronic states, 2 runs (84 to 89 atoms): 37 to 41 s each on 16 vCPUs (AMD EPYC).", "RPBE single point on a slab, with a search for lower electronic states, 2 runs (84 to 89 atoms): 58 to 69 s each on 16 vCPUs (Intel Xeon).", "rev-vdW-DF2 force constants of an adsorbate by finite differences in the DFT code (89 atoms): 1,122 s on 16 vCPUs (Intel Xeon)."]}